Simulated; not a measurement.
{"step": "MoO2Br2* → MoOBr2* + O*", "covered_by": "I*, 8 in the cell, or 5.9 a nm²", "face": "Mo₃Si(110)", "about": "Part of a network of reactions for the thermal atomic layer deposition of Mo3Si on itself. The slab was cut from the crystal at rev-vdW-DF2's lattice (a = 4.891 Å), and is 6.7 Å thick, with its lowest 44% of atoms held and Si outermost. In rev-vdW-DF2 it had the lowest surface energy of 15 endings of 5 low-index faces that aren't polar, each in its smallest cell, at chemical potentials midway between those of the film's equilibria with its two neighbouring solids. In rev-vdW-DF2's tests of this slab with Cl, CO and an adatom, a finer k-mesh than the energies' moved an energy of adsorption by up to 0.008 eV (0.5%), a wider cell (where the site was the same) by 0.005 eV (0.3%), and more held layers by 0.05 eV (3.1%), where the percentages are of those energies' mean size.", "method": "Plane-wave PAW DFT in our DFT code. rev-vdW-DF2 made the structures and vibrations, from starts that learned potentials proposed, and r²SCAN+rVV10, optB88-vdW and RPBE are single points on those structures. optB88-vdW is close kin to rev-vdW-DF2, so their agreement shows little. RPBE has no dispersion, so it binds large fragments too weakly, to the slab and to each other. A star marks what is adsorbed. Energies are electronic, with no zero-point energy unless they say so. PET-MAD ran with D3 dispersion. The slab is Mo48Si24, with its lowest 32 atoms held, in a cell of 1.35 nm² by 25 Å, with a dipole correction. Its k-mesh is 2×2 shifted for structures and 3×3 shifted for energies, which are extrapolated from a Gaussian smearing of 0.2 eV. Each energy had a search for lower electronic states. rev-vdW-DF2's also tested for a magnet, and the other methods have spin only where it found one. In a bond or a structure the slab's atoms are marked (s) and the layer's (l), and z is from the slab's highest atom under the layer alone. Atoms count as bonded within 1.22 times the sum of their covalent radii plus 0.1 Å, and hollows of different stacking aren't told apart. Wavenumbers are with the slab held still, so by the reduced mass the stretch of a bond to one of its atoms is too low, by up to about half where that atom is much the lighter. The layer is held still too, so the stretch of a heavy atom's bond to one of its light atoms can be several times too low. The layer's copies are spectators, and whatever the equation names is added to them. Every structure has that same count, which stay whole on the slab but are arranged anew, and its energy is taken against the layer alone, as its own search arranged it, which needn't be the lowest way. What is added can squeeze the spectators into the rest of a small cell, which can cost more than on a wide face at this coverage. Only a metal atom that is added, bare or in a complex, may bond to spectators, and not if one of its ligands is their like. Any other bond to one counts as another species, and so as another step. Whether such a layer would form, or last at a process's temperature, isn't tested here. Each reactant and product is at its lowest found, in a cell of its own with the whole layer. But MoO2Br2* was sought by landing the free molecule, so a lower form may lie behind a barrier. A path may pass through such a form, and the values still count from the given one.", "the_layer_alone_in_rev-vdW-DF2": {"copies_by_their_bonds": {"I to 1 Mo and 1 Si": 8}}, "search": "The learned potential PET-MAD began 18 scans and 40 guesses with the bonds half made, tried tops in 64 further arrangements of the spectators, and refined the lowest. DFT tried 3 of its lowest paths, and a lower one may exist. Moves between sites, of the spectators too, are taken to be faster than the step.", "known_errors": ["Against 15 barriers of small molecules on Ru, Rh, Ir and NiAl, derived from measurements (three are those of functionals that match molecular beams, one of them RPBE), the mean absolute error was 0.41 eV (46% of the mean size) in rev-vdW-DF2, 0.50 (55%) in r²SCAN+rVV10, 0.35 (39%) in optB88-vdW and 0.16 (18%) in RPBE. On average rev-vdW-DF2 put the 7 from the gas 0.56 eV (77%) too low, the 5 splittings on the surface 0.29 eV (31%) too low and the 3 recombinations 0.28 eV (22%) too high. In rev-vdW-DF2, 29 differences between them of over 0.2 eV (0.87 on average) were 58% off, and 86% had the right sign. So rev-vdW-DF2 missed our pass mark (0.2 eV and 25%, with differences under 50% off and 85% right in sign). RPBE met it. Trends between faces are barely tested. No measured case had a halogen, a precursor or a large ligand, or was on Mo or a silicide.", "In all 26 whole reactions that were checked against tabulated enthalpies (of metal halides, carbonyls and RuO₄), all four methods put the way from the gaseous precursor to the film too far uphill, by a mean 1.6 to 1.9 eV a molecule (47% to 57% of the mean size). Their spread doesn't show this error, and how it's shared among the steps is unknown.", "That check is of clean faces. Among spectators only two values were checked, water's binding among O on Ru and CO's barrier to burning among O on Rh (with 0.44 of a layer, against the measured 0.5), and the mean absolute error was 0.18 eV (20% of the mean size) in rev-vdW-DF2, 0.33 (37%) in r²SCAN+rVV10, 0.18 (21%) in optB88-vdW and 0.27 (30%) in RPBE. These are too few for a pass.", "A lower arrangement may exist. A fragment that is no step's reactant has seldom had such a start.", "Of 161 random states and tops on covered faces, a search twice as long from another seed found one lower by over 0.1 eV for 29 (18%), by 1.12 eV at most, and only a higher one for 25. It found one for 1 of the 2 that had none.", "In 14 random cases with no spin in the narrower cells, VASP's r²SCAN+rVV10 gave the saddles' heights over their two ends within 0.008 eV of this program's on average (1.0% of their mean size), and 0.04 eV at worst."], "outcome": "The top is a saddle that was converged on DFT's forces, with a negative curvature along its mode. DFT relaxations from its two sides gave the structures before and after it. Those could stop at 0.05 eV/Å, so either may be a shelf and no true minimum.", "top_above_the_reactants_eV": {"covered": {"rev-vdW-DF2": 0.4, "r²SCAN+rVV10": 0.42, "optB88-vdW": 0.39, "RPBE": 0.41, "range": "0.03 eV, 7% of their mean size (0.03 eV without RPBE)"}, "clean": {"rev-vdW-DF2": 0.77, "r²SCAN+rVV10": 0.82, "optB88-vdW": 0.76, "RPBE": 0.71}}, "top_above_the_free_molecule_eV": {"covered": {"rev-vdW-DF2": -0.3, "r²SCAN+rVV10": -0.48, "optB88-vdW": -0.26, "RPBE": 2.18, "range": "2.66 eV, 330% of their mean size (0.22 eV without RPBE)", "signs": "differ, but only by RPBE's"}, "clean": {"rev-vdW-DF2": -2.61, "r²SCAN+rVV10": -2.8, "optB88-vdW": -2.59, "RPBE": -0.62}}, "rise_of_the_top_from_the_clean_face_eV": {"rev-vdW-DF2": 2.31, "r²SCAN+rVV10": 2.32, "optB88-vdW": 2.33, "RPBE": 2.8, "range": "0.49 eV, 20% of their mean size (0.02 eV without RPBE)", "signs": "agree"}, "entrance": "PET-MAD pressed the molecule through the layer onto the slab and lifted it off in several ways, and DFT relaxed only the highest point of the lowest one or two, with the height of its centre held and springs that keep its bonds from stretching far, which can raise it. A point whose layer then moved by over 0.8 Å is passed over, so the easiest way in may be lower. It lay 1.7 Å from the slab, and at -0.03 eV against the free molecule in rev-vdW-DF2. So no clear barrier over the gas was seen, but the potential may hide one further in. In rev-vdW-DF2 it takes 2.2 eV/Å to hold it there, so it's on a steep slope, and the top lies elsewhere.", "rates": {"about": "By transition-state theory, at kT/h over the highest in free energy of the top and the two sides, with no tunnelling, diffusion or count of equivalent paths. Where two fragments meet, a constant is per site, and is to be multiplied by both coverages. The adsorbate's atoms vibrate harmonically on a rigid slab, with imaginary modes and those under 50 cm⁻¹ raised to that, which understates the entropy of what is loosely bound. They leave out the layer's own vibrations and the entropy of its arrangements. The products apart have no energy here, so no rise to them is counted.", "°C": [200, 300, 400], "forward": {"rev-vdW-DF2_zero_point_change_to_the_top_eV": -0.02, "rev-vdW-DF2_prefactor_over_the_top_at_300_°C_per_s": "6.9e+12", "log10_rate_constant_per_s": {"rev-vdW-DF2": [8.8, 9.5, 10.0], "r²SCAN+rVV10": [8.6, 9.4, 9.9], "optB88-vdW": [8.9, 9.6, 10.1], "RPBE": [8.7, 9.4, 10.0], "range": [0.3, 0.2, 0.2], "range_without_RPBE": [0.3, 0.2, 0.2]}}, "from_the_gas": {"about": "Of an ideal gas that is trapped at every collision, and then either leaves or takes this step, on 15 sites a nm². It assumes a free way to where the path begins, which may be a ready hole in the layer, so the real chance may be orders of magnitude lower.", "collisions_per_site_and_s_at_10_Pa": [4800.0, 4300.0, 4000.0], "log10_chance_per_collision_if_the_way_in_is_free": {"rev-vdW-DF2": [-3.4, -3.8, -4.1], "r²SCAN+rVV10": [-1.5, -2.3, -2.7], "optB88-vdW": [-3.9, -4.2, -4.4], "RPBE": [-29.8, -25.6, -22.6], "range": [28.3, 23.3, 19.9], "range_without_RPBE": [2.4, 1.9, 1.7]}}}, "in_rev-vdW-DF2": {"apart": {"MoO2Br2*": "Mo to 3 Mo and 3 Si; Br to 1 Mo; O to 1 Mo and 1 Si (×2); Mo to a spectator's I"}, "along_the_path": {"before": {"eV_against_the_top_on_the_structures_mesh": -0.41, "parting_Mo1–O5_Å": 2.12, "bonded": "Mo to 3 Mo and 3 Si; Br to 1 Mo; O to 1 Mo and 1 Si (×2); Mo to a spectator's I"}, "top": {"eV_against_the_top_on_the_structures_mesh": 0.0, "parting_Mo1–O5_Å": 2.6, "bonded": "Mo to 3 Mo and 3 Si; Br to 1 Mo; O to 1 Mo and 1 Si; O to 2 Mo and 1 Si; Mo to a spectator's I"}, "after": {"eV_against_the_top_on_the_structures_mesh": -0.09, "parting_Mo1–O5_Å": 3.06, "bonded": "Mo to 3 Mo and 3 Si; Br to 1 Mo; O to 1 Mo and 1 Si; O to 2 Mo and 1 Si; Mo to a spectator's I"}}, "at_the_top": {"bonds_to_the_slab_Å": {"Mo1–Si(s)": [2.47, 2.92, 3.15], "Mo1–Mo(s)": [2.73, 2.96, 3.09], "Br2–Mo(s)": [2.71], "O4–Si(s)": [1.68], "O4–Mo(s)": [2.18], "O5–Si(s)": [1.7], "O5–Mo(s)": [2.07, 2.48]}, "own_bonds_Å": {"Mo1–Br2": 2.8, "Mo1–Br3": 2.51, "Mo1–O4": 2.11}, "bader_charge_e": -2.58, "bader_charges_e": {"Mo1": 0.98, "Br2": -0.45, "Br3": -0.43, "O4": -1.35, "O5": -1.34}, "work_function_eV": {"the_layer_alone": 4.83, "with_it": 5.34}, "wavenumbers_cm-1": "146i 58 66 91 104 125 146 164 177 247 320 437 454 584 631", "to_the_nearest_spectators_Å": ["Mo1–I(l) 2.87", "O5–I(l) 3.45", "O5–I(l) 3.57"], "structure_Å": "Mo1 0.00 0.00 1.16; Br2 2.66 0.36 1.95; Br3 -0.16 -0.63 3.58; O4 -2.05 -0.47 1.14; O5 -0.21 -2.58 0.91; Mo(s) -0.90 1.07 -1.60; Mo(s) 1.12 -0.37 -1.56; Mo(s) -1.35 -1.65 -0.55; Si(s) 1.13 1.82 -0.06; Si(s) -2.90 0.44 0.01; Si(s) 1.26 -2.40 0.07; Mo(s) 3.50 0.86 -0.58; Mo(s) -0.53 -4.56 -0.55; I(l) -0.68 2.60 2.15; I(l) -2.85 -3.85 2.73; I(l) -0.14 -5.97 2.03"}}, "notes": ["In RPBE the reactant lies above the free molecule at this structure, so barriers and rates from that state mean little there."], "doubts": ["Some of these results are doubtful; see the notes after them."], "notes_on_the_results": {"doubts": ["On PET-MAD 17 of 112 starts of MoO2Br2* on the clean face broke up, so it may split as it lands. Its state is only the lowest that stayed whole."]}, "run_times": ["a search for a fragment's layers with the learned potential PET-MAD (84 atoms): 1,198 s on 16 vCPUs (AMD EPYC).", "anneals by molecular dynamics, and relaxations with a learned potential, and not DFT (80 atoms): 90 s on one shared H100.", "relaxations with a learned potential, and not DFT (80 atoms): 1 s on one shared H100.", "rev-vdW-DF2 relaxation of a slab in our DFT code, 4 runs (80 atoms): 91 to 155 s each on 16 vCPUs (AMD EPYC, Intel Xeon).", "rev-vdW-DF2 single point on a slab in our DFT code, with a search for lower electronic states, 4 runs (80 to 85 atoms): 34 to 414 s each on 16 vCPUs (AMD EPYC).", "a search for a fragment's poses with the learned potential PET-MAD (77 atoms): 1,383 s on 16 vCPUs (AMD EPYC).", "a search for a step's saddles with the learned potential PET-MAD, 2 runs (77 to 85 atoms): 797 to 959 s each on 16 vCPUs (AMD EPYC, Intel Xeon).", "a search for a fragment's poses among spectators with the learned potential PET-MAD (85 atoms): 605 s on 16 vCPUs (AMD EPYC).", "rev-vdW-DF2 search for a saddle and its ends in our DFT code, with the learned potential PET-MAD choosing the steps (85 atoms): 974 s on 16 vCPUs (AMD EPYC).", "r²SCAN+rVV10 single point on a slab in our DFT code, with a search for lower electronic states, 2 runs (80 to 85 atoms): 178 to 328 s each on 16 vCPUs (AMD EPYC, Intel Xeon).", "optB88-vdW single point on a slab in our DFT code, with a search for lower electronic states, 2 runs (80 to 85 atoms): 66 to 119 s each on 16 vCPUs (AMD EPYC, Intel Xeon).", "RPBE single point on a slab in our DFT code, with a search for lower electronic states, 2 runs (80 to 85 atoms): 44 to 49 s each on 16 vCPUs (AMD EPYC).", "rev-vdW-DF2 force constants of an adsorbate by finite differences in our DFT code (85 atoms): 509 s on 16 vCPUs (AMD EPYC)."]}